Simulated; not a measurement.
{"formula": "MgB2", "space_group": "P6/mmm", "property": "dilute substitutional solute", "of": {"solute": "Cu"}, "method": {"name": "r²SCAN supercell, relaxed in a fixed cell and corrected for its strain", "program": "dft", "known_error": "In pure non-magnetic metals, plain r²SCAN missed 22 measured heats of solution by 0.13 eV on average and up to 0.5, 32 changes of volume by 0.6 Å³ and up to 3.8, with transition metals' the worst, and 18 bindings with a vacancy by 0.07 eV and up to 0.2, and all three heats at saturation were 0.3 to 0.7 eV too high; no compound was checked."}, "notes": ["One atom of Cu took the place of one of Mg or B in a supercell of 72 atoms that repeats every 9.3 Å, and the atoms were relaxed in the fixed cell. Each of two unlike sites was calculated."], "structure": {"cell": {"a": 3.068, "c": 3.514}, "sites": [["Mg", "1a", 0, 0, 0], ["B", "2d", "1/3", "2/3", 0.5]], "relaxed_in": "r²SCAN", "starting_structure": "a measured one from the Crystallography Open Database"}, "values": {"replaces": "Mg", "heat_of_solution_from_its_element_eV": 1.35, "chemical_potential_of_the_replaced_atom_for_that_heat_from_its_element_eV": -0.22, "heat_of_solution_at_saturation_eV": 1.43, "change_of_volume_Å3_per_solute_atom": -3.4, "strongest_binding_with_a_neighbouring_vacancy_that_is_not_rare_at_that_chemical_potential_eV": 0.1, "that_vacancy_is_of": "B"}, "ground_state": {"method": "r²SCAN", "program": "dft", "energy_above_hull_meV_per_atom": 0, "magnetic_order": "none"}, "notes_on_the_results": {"notes": ["Its heat of solution on Mg is 1.35 eV, counted from fcc Cu (space group Fm-3m). That is for the growth of the host that favours the solute most, with a chemical potential, counted from the element at 0 K, of −0.22 eV for Mg, in equilibrium with solid MgB₄ from the Materials Project. The heat would be 1.47 eV on B, in the growth that favours each. So those differences needn't be site preferences. The Cu prefers the site of Mg to that of B by 0.22 eV where the host is grown poorest in Mg, and the site of B to that of Mg by 0.11 eV where it is poorest in B. At saturation the heat on Mg is 1.43 eV, with chemical potentials, counted from the elements at 0 K, of −0.08 eV for Cu and −0.22 eV for Mg, in equilibrium with solid MgB₄ from the Materials Project and solid MgCu₂ from the Materials Project. The higher the heat at saturation, the less dissolves.", "With the Cu on Mg, relaxing moves the nearest atoms: 12 B by 0.01 Å inwards. The Cu stays on the site, and as nearest neighbours has 12 B at 2.48 Å. By the cell's stress and the host's bulk modulus, each atom of Cu would shrink the crystal by 3.4 Å³, or 35% of a mean atom's volume. The Cu has next to no moment.", "On B the Cu would change the volume by +10.1 Å³, and has 3 B at 2.00 Å.", "Its binding energy with a vacancy of B at 2.49 Å is 0.10 eV, so they attract. There the Cu, which is on Mg, moves 0.12 Å away from the empty site. With other neighbours it is 0.03 eV for Mg at 3.07 Å and −0.01 eV for Mg at 3.51 Å. Each is counted from the solute and the vacancy in cells of their own, with every cell corrected for its strain. A lone vacancy takes 1.66 eV on B and 2.44 eV on Mg, in the growth for which the heat of solution is given. A kind that takes over 0.3 eV more than the cheapest is rare, and its binding doesn't count.", "No site between the atoms was calculated. Each cell was relaxed again after the Cu, or a lone vacancy's neighbour, had been pushed 0.3 Å off its place, so that no symmetry could hold it. That gained no more than 0.02 eV. A lower form may still have been missed. Zero-point motion and the entropy of vibrations are left out."]}, "run_times": {"this_property": ["Choice of a supercell: 3 s on 16 vCPUs (AMD EPYC).", "r²SCAN single point, 3 runs (3 atoms, 6,144 k-points): 9 to 12 s each on 4 vCPUs (AMD EPYC), summing to 31 s.", "r²SCAN single point, 12 runs: from 23 s (72 atoms, 3×3×3 k-mesh, spin-polarised) to 4.5 min (71 atoms, 256 k-points) on 16 vCPUs, summing to 17 min.", "r²SCAN relaxation in a fixed cell, 21 runs (3×3×3 k-mesh): from 13 s (72 atoms, 4 steps) to 73 s (71 atoms, 8 steps) on 16 vCPUs (AMD EPYC), summing to 13 min.", "Together these used 7.9 vCPU-hours.", "Its runs, timed or not, include those on the perfect crystal, but not any shared ones behind its elements' energies and its competing phases."]}}